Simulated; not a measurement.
{"formula": "SrPb5S6", "space_group": "C2/m", "property": "band gap", "method": {"name": "HSE06, without phonons or spin–orbit coupling, but for the values that name the coupling", "program": "dft", "known_error": "In our tests on 56 compounds of Tl, Pb or Bi, HSE06 without spin–orbit coupling missed the measured gap by 0.5 eV on average, and was usually too wide."}, "notes": ["The change that spin–orbit coupling makes to the gap is from HSE06 made self-consistent with it.", "In our tests on 16 gaps under 4 eV, HSE06 with the coupling was 0.2 eV narrower than measured on average, and it can be 1 eV narrower in an ionic crystal.", "Coordinates of k are in the reciprocal axes of the conventional cell."], "structure": {"cell": {"a": 7.296, "b": 12.637, "c": 7.298, "beta": 109.47}, "sites": [["Sr", "2a", 0, 0, 0], ["Pb", "2d", 0, 0.5, 0.5], ["Pb", "4g", 0, 0.3334, 0], ["Pb", "4h", 0, 0.1668, 0.5], ["S", "4i", 0.2495, 0, 0.7503], ["S", "8j", 0.2493, 0.1665, 0.2491]], "relaxed_in": "r²SCAN+rVV10", "starting_structure": "a calculated one from the Alexandria database"}, "values": {"band_gap_eV": 1.49, "gap_type": "direct", "valence_top_at": "zone-boundary point k = (0, 1, 0)", "conduction_bottom_at": "zone-boundary point k = (0, 1, 0)", "least_direct_gap_eV": 1.49, "band_gap_with_spin_orbit_eV": 1.01, "least_direct_gap_with_spin_orbit_eV": 1.01}, "ground_state": {"method": "r²SCAN+rVV10", "program": "dft", "energy_above_hull_meV_per_atom": 6, "band_gap_eV": 1.24, "band_gap_with_spin_orbit_eV": 0.77, "magnetic_order": "none"}, "run_times": {"this_property": ["HSE06 single point with band energies, 2 runs (12 atoms): 8 s (18 k-points, bands at 1 k-point) and 26 s (60 k-points, bands at 5 k-points) on 16 vCPUs (AMD EPYC).", "HSE06+SOC single point with band energies (12 atoms, 18 k-points, bands at 1 k-point): 1.7 min on 16 vCPUs (Intel Xeon).", "Together these used 36 vCPU-minutes."]}}